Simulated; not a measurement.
{"formula": "GeO", "space_group": "Pca2_1", "property": "point defect", "of": {"defect": "interstitial O"}, "method": {"name": "HSE06 supercell at one k-point, with the atoms held where r²SCAN+rVV10 left them after a search in PBEsol, and corrected for its size", "program": "VASP 6.6.1, with our DFT code for the band gap and the permittivities, and pydefect 0.10.1 for the correction"}, "notes": ["Charges from 0 to −2 were calculated, in a supercell of 64 atoms whose images lie 10.5 Å apart. There, at one mean-value k-point, away from Γ, VASP relaxed eleven defect structures with PBEsol, and then, with r²SCAN+rVV10, the best at each charge that the defect held. A relaxation stops, often at its first step in the second functional, once it is predicted to gain under 4 meV more in the first or 8 meV in the second, and that gain is counted. One that runs out of steps may have up to 50 meV left. The size correction (after Kumagai and Oba) uses a static permittivity of 8.1 to 11.7 by axis.", "Only the nearest neighbours are listed, so longer bonds may be left out.", "The remaining notes are on the crystal's structure and ground state.", "The gap in r²SCAN+rVV10 is typically 20 to 30% too narrow, by our tests."], "caution": "Some of these results are doubtful; see the notes after them.", "structure": {"cell": {"a": 5.054, "b": 5.268, "c": 4.739}, "sites": [["Ge", "4a", 0.0372, 0.22, 0], ["O", "4a", 0.1232, 0.0951, 0.369]], "relaxed_in": "r²SCAN+rVV10", "starting_structure": "a guess, made by putting other elements into another crystal's structure, and relaxing or resizing it with learned potentials"}, "values": {"host_band_gap_eV": 2.71, "stable_charges": [0, -2], "further_charges_may_be_stable": true, "transition_levels": [{"charges": "0/-2", "above_valence_band_eV": 1.49, "below_conduction_band_eV": 1.22}]}, "ground_state": {"method": "r²SCAN+rVV10", "program": "our DFT code", "energy_above_hull_meV_per_atom": 170, "magnetic_order": "none"}, "notes_on_the_results": {"notes": ["VASP then ran HSE06 on four of the defect's structures and on the perfect cell, with the atoms held. Those are the states that were stable in r²SCAN or might become so, and the hybrid hasn't tested any other charge. The valence-band top is the perfect cell's highest level, moved by r²SCAN's step from its k-point to the true top, and the gap of 2.7 eV is HSE06's by our DFT code.", "As the Fermi level rises through the gap, the defect's charge goes from 0 to −2. (0/−2) lies 1.49 eV above the valence-band top and 1.22 eV below the conduction-band bottom. It takes more than one electron at once (negative U), and there the charge −1 lies 0.46 eV higher. No positive state was found to be stable in the gap.", "Counting from the valence-band top, the study from r²SCAN+rVV10's energies, in the same gap, has (0/−2) at 1.34 eV.", "At a charge of −2, it has 3 Ge at 1.92 to 2.12 Å. At a charge of 0, it has 1 Ge at 1.68 Å.", "No run was made at a positive charge, since the search stops where PBEsol shows no level of the defect's own for more holes, so such a state isn't ruled out.", "HSE06 often makes so wide a gap too narrow, by a few tenths of an eV or, in the widest, by over 2 eV, so levels may lie further from one edge or both than is given, and one just inside the true gap may be missed."], "on_the_method": {"known_error": "This sort of defect wasn't checked systematically, but donors' levels deeper than 0.1 eV were 0.3 eV from measured ones on average, and anion vacancies' 0.5 eV."}}, "run_times": {"this_property": ["Our DFT code, r²SCAN single point, 2 runs (8 atoms): 8 s (96 k-points) and 16 s (300 k-points) on 4 vCPUs (AMD EPYC).", "Our DFT code, r²SCAN single point with band energies, 2 runs (8 atoms, 96 k-points): 10 s (bands at 21 k-points) and 19 s (bands at 114 k-points) on 4 vCPUs (AMD EPYC).", "Our DFT code, HSE06 single point with band energies (8 atoms, 5×5×5 k-mesh, bands at 2 k-points): 34 s on 16 vCPUs (AMD EPYC).", "Our DFT code, r²SCAN single point with band energies (8 atoms, 192 k-points, bands at 4 k-points): 9 s on 4 vCPUs (AMD EPYC).", "Our DFT code, r²SCAN DFPT Γ-point phonons, permittivity and Born charges with their ground state (8 atoms, 108 k-points, further k-points of its own for the field's response): 20 s on 16 vCPUs (AMD EPYC).", "pydefect, finite-size charge corrections, 17 runs: 2 to 3 s each on 4 vCPUs (AMD EPYC), summing to 43 s.", "Its runs, timed or not, include those on the perfect crystal, and the semilocal search for the defect's structures."]}}